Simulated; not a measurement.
{"formula": "CaAg2In", "space_group": "Fm-3m", "property": "orbital make-up of the electronic states", "method": {"name": "r²SCAN, with Löwdin's projections of the states", "program": "our DFT code", "known_error": "In our tests on 61 crystals, our DFT code and VASP agreed within 0.05 eV on a centre and 1 point on a share nine times in ten, but another choice of orbitals often changes a share by 10 to 60% of itself, and typically moves a centre by 0.1 eV, or by 0.3 for an early metal's d and 0.7 for a metal's p."}, "notes": ["Our DFT code projects the states on free atoms' orbitals, made orthogonal by Löwdin's method, and our own script averages over energy, so counts and shares are approximate.", "A shell's centre is the mean energy of the middle 80% of its filled states, over all its element's atoms, and its marks are the means around their 10% and 90% points. Its count includes its share of the bonds, so a formally empty shell has one too.", "Energies are from the Fermi level, and states are counted down to −12 eV, or −17 for In 5s and In 5p. A shell may have gaps between its marks, so its centre is a mean and needn't be a level. Weight in a distant band can pull a mark far out, and the centre too.", "Densities of states are of both spins, and are converged to about 5%, except beside narrow peaks and in dips. Those at the Fermi level are averaged over about 0.1 eV, so beside a steep edge they take in its tail.", "The rest of the states lies in shells that aren't named, such as most elements' outer s, or in no orbital, as between the atoms. Most metals' empty p shells aren't projected on, so their neighbours' counts and shares take in part of that weight.", "The empty d shell of Ca is projected on for the shares, and not for the counts.", "The d shell of Ca is wide enough to take in part of the neighbours' states, so its weight at the Fermi level can be too high.", "These states are calculated without spin–orbit coupling, which would split In 5p."], "structure": {"cell": {"a": 7.003}, "sites": [["Ca", "4a", 0, 0, 0], ["Ag", "8c", 0.25, 0.25, 0.25], ["In", "4b", 0.5, 0.5, 0.5]], "relaxed_in": "r²SCAN", "starting_structure": "a calculated one from the Alexandria database"}, "values": {"filled_shells": {"Ag 4d": {"electrons_per_atom": 9.8, "centre_eV": -5.05, "lower_mark_eV": -5.5, "upper_mark_eV": -4.5}, "In 5s": {"electrons_per_atom": 1.5, "centre_eV": -5.6, "lower_mark_eV": -7.3, "upper_mark_eV": -1.6}, "In 5p": {"electrons_per_atom": 3.0, "centre_eV": -2.17, "lower_mark_eV": -5.4, "upper_mark_eV": -0.3}}, "states_at_the_fermi_level_per_eV_per_atom": 0.41, "mean_states_per_eV_per_atom_in_ranges_from_the_fermi_level": {"−1.5 to 0 eV": 0.39, "−0.3 to 0 eV": 0.4, "0 to 0.3 eV": 0.41, "0 to 1.5 eV": 0.29}, "shares_at_the_fermi_level_percent": {"In 5p": 46, "Ca 3d": 30, "Ag 4d": 7, "In 5s": 2, "the rest": 15}, "states_at_the_fermi_level_per_eV_per_atom_of_its_element": {"Ca 3d": 0.48, "Ag 4d": 0.053, "In 5s": 0.038, "In 5p": 0.74}}, "ground_state": {"method": "r²SCAN", "program": "our DFT code", "energy_above_hull_meV_per_atom": 31, "magnetic_order": "none"}, "notes_on_the_results": {"notes": ["Within 1.5 eV of the Fermi level the density of states, per eV and atom and averaged over about 0.1 eV, is highest (0.42) at −0.90 eV. Within 1.5 eV of the Fermi level it is lowest (0.20) at +1.35 eV."]}, "run_times": {"this_property": ["Our DFT code, r²SCAN single point with density of states, 2 runs (4 atoms, 9×9×9 k-mesh, 16×16×16 k-mesh for the density of states): 12 s each on 4 vCPUs (AMD EPYC).", "Of these, the runs added for the analysis of the shells (methods run: r²SCAN) used 48 vCPU-seconds.", "Of these, the runs added for the analysis of the Fermi level (methods run: r²SCAN) used 48 vCPU-seconds.", "A calculation may also rest on runs that weren't added for it."]}}